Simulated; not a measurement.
{"formula": "Ca2FeAlPO3", "space_group": "P4/nmm", "property": "effective masses", "method": {"name": "HSE06 without spin–orbit coupling or phonons, as the bare bands' conductivity masses, averaged over each edge's carriers at 300 K", "program": "dft"}, "notes": ["Holes at 300 K, from the DFT code's levels in HSE06, without spin–orbit coupling, which isn't set up here for magnets. The sums are on a k-mesh of 3,696 points, which is filled where there are carriers. HSE06's levels were found at 73 distinct points, and give a gap of 0.67 eV.", "HSE06 can hold up moments and open a false gap in a compound that is really a metal, as many with one d electron or a mixed valence are.", "The remaining notes are on the crystal's structure and ground state.", "In square sheets of Fe in tetrahedra, r²SCAN gives moments that are too large, and often a gap. Real crystals with such sheets are mostly metals, with smaller moments or, as in FeSe and LiFeAs, no magnetic order.", "r²SCAN can give a metal moments that are too large, or that the real one lacks, and can choose the wrong order."], "caution": "Some of these results are doubtful; see the notes after them.", "structure": {"origin_choice": 2, "cell": {"a": 3.694, "c": 15}, "sites": [["Ca", "2c", 0.25, 0.25, 0.1929], ["Ca", "2c", 0.25, 0.25, 0.4169], ["Fe", "2a", 0.75, 0.25, 0], ["Al", "2c", 0.25, 0.25, 0.6869], ["P", "2c", 0.25, 0.25, 0.9121], ["O", "2c", 0.25, 0.25, 0.5673], ["O", "4f", 0.75, 0.25, 0.2919]], "relaxed_in": "r²SCAN", "starting_structure": "a calculated one from the Materials Cloud three-dimensional crystals database, as copied in the data set Massive Atomic Diversity"}, "values": {"electron_mass_mₑ": 0.79, "electron_mass_in_the_lightest_direction_mₑ": 0.55, "electron_mass_in_the_heaviest_direction_mₑ": 6.6, "electron_density_of_states_mass_mₑ": 0.99, "effective_density_of_conduction_states_at_300_K_per_cm3": 2.5e+19, "hole_mass_mₑ": 0.67, "hole_mass_in_the_lightest_direction_mₑ": 0.44, "hole_mass_in_the_heaviest_direction_mₑ": "over 50", "hole_density_of_states_mass_mₑ": 1.2, "effective_density_of_valence_states_at_300_K_per_cm3": 3.1e+19}, "ground_state": {"method": "r²SCAN", "program": "dft", "energy_above_hull_meV_per_atom": 0, "magnetic_order": "antiferromagnetic"}, "notes_on_the_results": {"notes": ["Electrons at 300 K, from the DFT code's levels in HSE06, without spin–orbit coupling, which isn't set up here for magnets. The sums are on a k-mesh of 2,688 points, which is filled where there are carriers. HSE06's levels were found at 88 distinct points, and give a gap of 0.67 eV.", "Over all their valleys, the conductivity mass is 0.55 mₑ in the ab plane and 6.60 along c, with a harmonic mean of 0.79. The density-of-states mass is 0.99 mₑ, and so the complexity factor is 1.4, which is that mass over the conductivity mass's harmonic mean in all three directions, both unrounded, to the power 3/2. Among the calculated states within 0.1 eV of the edge, the next band of its spin lies at least 0.42 eV higher at the same wavevector.", "The magnetic cell is twice as large as the crystal's primitive cell. That folds the bands, so the next band can be the same one, brought from another wavevector.", "In these bands the largest site moment is 2.86 μB, against r²SCAN's 2.26 μB. The masses are averaged over any magnetic domains, with the moments held in their order, which a real crystal may have lost at 300 K.", "Over all their valleys, the conductivity mass is 0.44 mₑ in the ab plane and over 1000 along c, with a harmonic mean of 0.67. The density-of-states mass is 1.16 mₑ, and so the complexity factor is 2.3, which is that mass over the conductivity mass's harmonic mean in all three directions, both unrounded, to the power 3/2. Among the calculated states within 0.1 eV of the edge, the next band of its spin lies at least 1.12 eV lower at the same wavevector.", "A mass over 50 mₑ is only rough.", "The remaining notes are on the crystal's structure and ground state.", "In its magnetic order, a distortion strains the crystal by up to 0.3%, which is averaged out in the structure that is given."], "on_the_method": {"known_error": "We have no test on magnets or on so narrow a gap, and in our tests on 15 crystals without moments and with gaps over 1 eV, HSE06's electron masses were typically 10% from the measured ones, while holes' are less sure."}}, "run_times": {"this_property": ["HSE06 single point with band energies, 28 runs (32 atoms, 36 k-points, spin-polarised): from 8.1 min (bands at 2 k-points) to 21 min (bands at 5 k-points) on 32 vCPUs, summing to 5.8 h.", "PBEsol+U single point (32 atoms, 9 k-points, spin-polarised): 17 s on 4 vCPUs (AMD EPYC).", "HSE06 single point (32 atoms, 36 k-points, spin-polarised): 11 min on 32 vCPUs (Intel Xeon).", "Together these used 191 vCPU-hours."]}}